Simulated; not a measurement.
{"reaction": "SiH3(vinyl) → SiH2 + C2H4", "what": "Reductive elimination of H–vinyl from vinylsilane, in the gas", "ligands": {"vinyl": "vinyl"}, "about": "Each species is calculated as one uncharged molecule in vacuum, in its lowest form found, whatever its form in a real solid, liquid or vapour. Molecules are chosen to fill series, and some have never been made.", "series": ["Reductive elimination of H–vinyl from MH3(vinyl), in the gas", "Reductive elimination of H–X from SiH3X, in the gas"], "method": {"program": "The DFT code, in Gaussian basis sets, with all electrons and scalar relativity (X2C).", "structures": "Shapes, conformers and spins were searched with the learned potential OrbMol-v2. The lowest few of each spin were then relaxed in PBE0-D3(BJ), which also gave the harmonic vibrations. That used x2c-TZVPPall on C and H, and the energies' basis on other atoms.", "energies": "Single points on those structures, each with a search for lower electronic states, in x2c-TZVPPall (quadruple zeta from K on) with added diffuse functions, and with no counterpoise correction. Open shells are unrestricted, and so is a singlet where that lowers it. Each species has the spin that is lowest in ωB97M-V, which is the main method. ωB97M(2) is a double hybrid.", "CCSD(T)": "On restricted Hartree–Fock orbitals, in x2c-TZVPPall, plus MP2's change on going to x2c-QZVPPall with added diffuse functions. Hf to Hg instead have cc-pwCVTZ-PP and cc-pwCVQZ-PP, with core potentials. The valence is correlated, with any shells just under it, and the rest is frozen. It isn't extrapolated to a complete basis.", "thermal_terms": "An ideal gas at 1 bar, of rigid rotors with PBE0-D3(BJ)'s unscaled harmonic vibrations. The entropy of modes under about 100 cm⁻¹ is damped by Grimme's formula. Only one conformer counts, so entropies and free energies of floppy molecules are rough. All the methods share these terms, and the spin–orbit shift.", "charges_and_bond_orders": "Intrinsic charges and spin populations come from the DFT code's own form of intrinsic atomic orbitals, and bond orders are Wiberg–Mayer indices in similar orbitals.", "spin_orbit_coupling": "Only degenerate radicals' first-order lowering is counted, from their PBE0 orbitals, or for a free atom from the DFT code's built-in PBE atom."}, "check_against_measurements": "This reaction counts as unchecked, as the check had too few cases like it. On 16 measured enthalpies of reductive elimination (of H2, CH4, SiH4 or a halogen, mostly from groups 13 and 14), ωB97M-V is off by a mean of 11 kJ/mol (3.7%), and passes the marks that were set beforehand.", "check_of_the_search": "Of 139 random reactions that were searched again, with 2.5 times the effort and other random starts, 0 of 263 species and 2 of 32 saddles came out over 4 kJ/mol lower. The largest fall in a barrier was 41 kJ/mol (13%). The reaction enthalpies moved by a mean of 0.1 kJ/mol (0.04%). That leaves out 1 whose repeat hadn't ended.", "products_less_reactants": {"enthalpy_at_298_K_kJ_per_mol": {"ωB97M-V": 224.1, "PBE0-D3(BJ)": 240.3, "r²SCAN-D4": 247.2, "ωB97M(2)": 229.2, "CCSD(T)": 225.4}, "agreement": "The 5 values agree on its sign. They span 23 kJ/mol, or 10% of ωB97M-V's.", "its_parts_kJ_per_mol": {"ωB97M-V electronic energy": 229.5, "spin–orbit shift": 0.0, "PBE0-D3(BJ) zero-point energy": -10.7, "heating to 298 K": 5.3}, "PBE0-D3(BJ)_entropy_at_298_K_J_per_mol_K": 140, "ωB97M-V_Gibbs_energy_at_1_bar_kJ_per_mol": {"298 K": 182, "500 K": 154, "700 K": 126}, "D3(BJ)_dispersion's_part_of_PBE0's_value_kJ_per_mol": 6.3}, "barrier": {"path": "One step, in the reactant's spin, in which a hydrogen moves from the centre to the ligand, which leaves. No other mechanism was searched, and one may be faster.", "search": "It's the lowest found in 24 tries with the learned potential OrbMol-v2, refined in PBE0-D3(BJ). It was followed downhill to both sides in PBE0-D3(BJ) too.", "check_against_measurements": "This reaction counts as unchecked, as the check had too few cases like it. A check on 9 measured activation energies (of β-hydride elimination from alkyls of B, Al and Ga, and of the decay of SiH4, Si2H6 and GeH4) missed its marks, as only 5 gave a saddle in PBE0. With ωB97M-V added for such saddles, 9 of the same cases give one, and ωB97M-V is off by a mean of 10 kJ/mol (6.3%), and most on Si2H6, whose saddle lies under its products. Its changes between like molecules are 83% off, and too few are clear for a verdict.", "from_the_separate_reactants_to_the_saddle_without_tunnelling": {"enthalpy_at_298_K_kJ_per_mol": {"ωB97M-V": 279.4, "PBE0-D3(BJ)": 261.1, "r²SCAN-D4": 253.1, "ωB97M(2)": 285.7, "CCSD(T)": 280.8}, "agreement": "The 5 values agree on its sign. They span 33 kJ/mol, or 12% of ωB97M-V's.", "its_parts_kJ_per_mol": {"ωB97M-V electronic energy": 287.9, "spin–orbit shift": 0.0, "PBE0-D3(BJ) zero-point energy": -8.1, "heating to 298 K": -0.3}, "PBE0-D3(BJ)_entropy_at_298_K_J_per_mol_K": 4, "ωB97M-V_Gibbs_energy_at_1_bar_kJ_per_mol": {"298 K": 278, "500 K": 278, "700 K": 277}, "D3(BJ)_dispersion's_part_of_PBE0's_value_kJ_per_mol": 0.2}, "saddle_in_PBE0-D3(BJ)": {"imaginary_wavenumber_cm⁻¹": 851, "breaking": [{"bond": "Si–H", "length_Å": 1.57, "order": 0.54}, {"bond": "Si–C", "length_Å": 2.095, "order": 0.71}], "forming": [{"bond": "C–H", "length_Å": 1.347, "order": 0.41}], "moving_hydrogen's_intrinsic_charge_e": 0.14, "centre's_intrinsic_charge_e": 0.19, "atoms_Å": "Si 0.000 0.000 0.000; H -1.314 -0.312 -0.800; H -0.139 -0.273 1.454; H 1.175 -0.731 -0.541; C -2.317 -2.051 0.096; C -1.213 -1.626 -0.523; H -2.771 -1.489 0.905; H -2.794 -2.986 -0.177; H -0.820 -2.170 -1.376"}}, "rates": {"method": "Transition-state theory for this one path, with no tunnelling or recrossing. It's capped where the step or its reverse would outrun the collisions of hard spheres 5 Å across. It's the forward rate alone, in the high-pressure limit, so a small molecule at a reactor's pressure can be far slower, and a surface far faster. The rates aren't checked against measurements, and an error of 10 kJ/mol changes one 8-fold at 300 °C. The methods share their entropies, whose error can be tenfold too, and isn't in the spread.", "200 °C": {"log10_of_the_rate_per_s": {"ωB97M-V": -17.7, "PBE0-D3(BJ)": -15.6, "r²SCAN-D4": -14.8, "ωB97M(2)": -18.4, "CCSD(T)": -17.8}, "spread_across_methods_in_powers_of_ten": 3.6, "in_ωB97M-V": {"set_by": "the saddle", "ΔH_kJ_per_mol": 279, "log10_of_the_prefactor_of_exp(−ΔH/RT)_per_s": 13.1}}, "300 °C": {"log10_of_the_rate_per_s": {"ωB97M-V": -12.2, "PBE0-D3(BJ)": -10.5, "r²SCAN-D4": -9.8, "ωB97M(2)": -12.8, "CCSD(T)": -12.3}, "spread_across_methods_in_powers_of_ten": 3.0, "in_ωB97M-V": {"set_by": "the saddle", "ΔH_kJ_per_mol": 279, "log10_of_the_prefactor_of_exp(−ΔH/RT)_per_s": 13.2}}, "400 °C": {"log10_of_the_rate_per_s": {"ωB97M-V": -8.4, "PBE0-D3(BJ)": -6.9, "r²SCAN-D4": -6.3, "ωB97M(2)": -8.8, "CCSD(T)": -8.5}, "spread_across_methods_in_powers_of_ten": 2.5, "in_ωB97M-V": {"set_by": "the saddle", "ΔH_kJ_per_mol": 278, "log10_of_the_prefactor_of_exp(−ΔH/RT)_per_s": 13.2}}}, "species": [{"species": "SiH3(vinyl)", "name": "vinylsilane", "formula": "C2H6Si", "spin": "singlet", "starts_relaxed": {"by the learned potential": 24, "by DFT, until clearly higher": 1}, "in_PBE0-D3(BJ)": {"bonds_to_the_centre": [{"ligand": "H", "count": 3, "distances_Å": {"Si–H": 1.487}, "bond_order": 0.95, "relaxed_force_constant_N_per_m": 279, "ligand's_intrinsic_charge_e": -0.12}, {"ligand": "vinyl", "count": 1, "distances_Å": {"Si–C": 1.859}, "bond_order": 0.94, "relaxed_force_constant_N_per_m": 303, "ligand's_intrinsic_charge_e": -0.26}], "angles_degrees": {"C–Si–H": [109, 111], "H–Si–H": [107, 109]}, "centre's_charge_e": {"intrinsic": 0.64, "Bader": 2.73}, "dipole_moment_D": 0.75, "highest_filled_level_eV": -8.02, "orbital_gap_eV": 7.46, "zero_point_energy_kJ_per_mol": 175.3, "entropy_at_298_K_J_per_mol_K": 286, "strongest_harmonic_infrared_bands_[cm⁻¹,km/mol]": [[715, 90], [924, 225], [953, 51], [2210, 196], [2221, 100]], "atoms_Å": "Si 0.000 0.000 0.000; H -0.180 1.124 -0.958; H -0.329 0.466 1.372; H 1.430 -0.407 -0.052; C -2.033 -1.902 0.398; C -1.111 -1.425 -0.434; H -2.185 -1.476 1.385; H -2.676 -2.736 0.133; H -1.008 -1.896 -1.409"}}, {"species": "SiH2", "name": "silylene", "formula": "H2Si", "spin": "singlet", "spins_tried": ["singlet", "triplet"], "starts_relaxed": {"by the learned potential": 14, "by DFT, until clearly higher": 6}, "in_PBE0-D3(BJ)": {"bonds_to_the_centre": [{"ligand": "H", "count": 2, "distances_Å": {"Si–H": 1.525}, "bond_order": 0.98, "relaxed_force_constant_N_per_m": 239, "ligand's_intrinsic_charge_e": -0.12}], "angles_degrees": {"H–Si–H": [91]}, "centre's_charge_e": {"intrinsic": 0.23, "Bader": 1.36}, "dipole_moment_D": 0.16, "highest_filled_level_eV": -6.89, "orbital_gap_eV": 3.77, "zero_point_energy_kJ_per_mol": 30.5, "entropy_at_298_K_J_per_mol_K": 208, "strongest_harmonic_infrared_bands_[cm⁻¹,km/mol]": [[1009, 74], [2042, 479]], "atoms_Å": "Si 0.000 0.000 0.000; H -1.239 -0.856 0.246; H 0.580 -1.053 -0.939"}}, {"species": "C2H4", "name": "ethylene", "formula": "C2H4", "smiles": "C=C", "spin": "singlet"}], "run_times": ["search over shapes, conformers and spins, with the learned potential OrbMol-v2, 3 runs (3 to 9 atoms): 11 to 19 s each on 4 vCPUs (AMD EPYC).", "PBE0-D3(BJ) relaxations and vibrations, in the DFT code, 3 runs (3 to 9 atoms): 10 to 42 s each on 4 vCPUs (AMD EPYC, Intel Xeon).", "single points in four functionals, with PBE0's charges and bond orders, in the DFT code, 4 runs (3 to 9 atoms): 11 to 46 s each on 4 vCPUs (AMD EPYC).", "CCSD(T) in a triple-zeta basis, and MP2 in a quadruple-zeta one, in the DFT code, 2 runs (9 atoms): 16 s each on 8 vCPUs (AMD EPYC).", "CCSD(T) in a triple-zeta basis, and MP2 in a quadruple-zeta one, in the DFT code, 2 runs (3 to 6 atoms): 5 s each on 4 vCPUs (AMD EPYC).", "search for the saddle point, with the learned potential OrbMol-v2 (9 atoms): 99 s on 4 vCPUs (AMD EPYC).", "PBE0-D3(BJ) saddle search and vibrations, in the DFT code (9 atoms): 117 s on 4 vCPUs (AMD EPYC)."]}